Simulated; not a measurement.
{"formula": "NbOF3", "space_group": "Cmcm", "property": "point defect", "of": {"defect": "interstitial Nb"}, "method": {"name": "DD-RSH-CAM supercell at one k-point, with the atoms held where r²SCAN+rVV10 left them after a search in PBEsol, and corrected for its size", "program": "VASP 6.6.1, with our DFT code for the band gap and the permittivities, and pydefect 0.10.1 for the correction"}, "notes": ["Charges from +5 to +1 were calculated, in a supercell of 80 atoms whose images lie 11.1 Å apart. There, at one mean-value k-point, away from Γ, VASP relaxed eleven defect structures with PBEsol, and then, with r²SCAN+rVV10, the best at each charge that the defect held. A relaxation stops, often at its first step in the second functional, once it is predicted to gain under 4 meV more in the first or 8 meV in the second, and that gain is counted. One that runs out of steps may have up to 50 meV left. The size correction (after Kumagai and Oba) uses a static permittivity of 5 to 161 by axis.", "VASP then ran DD-RSH-CAM on four of the defect's structures and on the perfect cell, with the atoms held. Those are the states that were stable in r²SCAN or might become so, with any other spin that lay lowest in PBEsol but that neither of the two could hold, and the hybrid hasn't tested any other charge. The valence-band top is the perfect cell's highest level, moved by r²SCAN's step from its k-point to the true top, and the gap of 5.9 eV is DD-RSH-CAM's by our DFT code. DD-RSH-CAM's share of exact exchange falls from 100% at short range to 29% at long range, which is the inverse of the crystal's electronic permittivity, and is half way between at 0.4 Å. Where a band edge is made of d levels whose shell isn't full, DD-RSH-CAM's gap can be far too wide: by 1 to 3 eV in the monoxides from MnO to NiO (Liu et al., 2020, J. Phys.: Condens. Matter 32, 015502). In our tests it is 0.7 eV too wide in TiO₂, whose shell is empty, and in LiCoO₂, whose cobalt has no moment, it is 6.5 eV where HSE06 gives 4.2.", "Each charge's spin was chosen at a k-point that splits degenerate levels, and in PBEsol unless another came close there, so a higher one may be the true one. Only its likeliest places were calculated, so a lower one may have been missed. Only the nearest neighbours are listed, so longer bonds may be left out.", "The remaining notes are on the crystal's structure and ground state.", "In a wide-gap oxide of Ti, V, Nb, Ta, Mo or W, the gap in r²SCAN+rVV10 is typically 0 to 15% below the measured edge of absorption, by our tests."], "caution": "Some of these results are doubtful; see the notes after them.", "structure": {"cell": {"a": 8.184, "b": 5.575, "c": 5.615}, "sites": [["Nb", "4c", 0, 0.2236, 0.25], ["O", "4a", 0, 0, 0], ["F", "4b", 0, 0.5, 0], ["F", "8g", 0.224, 0.2902, 0.25]], "relaxed_in": "r²SCAN+rVV10", "starting_structure": "a calculated one from the Open Quantum Materials Database"}, "values": {"host_band_gap_eV": 5.86, "stable_charges": null, "transition_levels": [{"charges": "+5/+4", "above_valence_band_eV": 4.33, "below_conduction_band_eV": 1.53}, {"charges": "+4/+3", "above_valence_band_eV": 5.2, "below_conduction_band_eV": 0.65}, {"charges": "+3/+2", "above_valence_band_eV": null, "below_conduction_band_eV": null}, {"charges": "+2/+1", "above_valence_band_eV": null, "below_conduction_band_eV": null}, {"charges": "+1/0", "above_valence_band_eV": null, "below_conduction_band_eV": null}]}, "ground_state": {"method": "r²SCAN+rVV10", "program": "our DFT code", "energy_above_hull_meV_per_atom": 0, "magnetic_order": "none"}, "notes_on_the_results": {"notes": ["As the Fermi level rises through the gap, the defect's charge seems to go from +5 to +4, then +3, then +2, then +1, then 0. (+5/+4) lies 4.33 eV above the valence-band top and 1.53 eV below the conduction-band bottom. (+4/+3) lies 5.20 eV above the valence-band top and 0.65 eV below the conduction-band bottom. (+3/+2) isn't settled: at a charge of +2, its electron might trap itself in so polar a crystal, and no distortion that would trap it was calculated. (+2/+1) isn't settled: at a charge of +2, its electron might trap itself in so polar a crystal, and no distortion that would trap it was calculated. (+1/0) isn't settled: at a charge of +1, a further electron may well be held like the one before it, but this method can't show by how much. It isn't known whether the defect can turn negative.", "Counting from the valence-band top, the study from r²SCAN+rVV10's energies, in HSE06's gap of 4.0 eV, has (+5/+4) at 3.10 eV; (+4/+3) not settled; (+3/+2) not settled; (+2/+1) not settled; (+1/0) not settled. That puts (+5/+4) 0.94 eV below HSE06's conduction-band bottom. That study's energy at a charge of +4 isn't plain r²SCAN's, whose self-interaction tends to spread a carrier. The trapped electron's energy is taken from its orbital, as calculated in the same structure without that carrier. Not all of that study's levels are settled.", "At a charge of +3, it has 6 F at 2.03 to 2.23 Å and 2 O at 2.11 Å, and 3 F atoms have moved 0.9 Å off their sites. At a charge of +4, with one unpaired electron and 90% of the atoms' spin on one Nb, it has 6 F at 1.98 to 2.13 Å and 2 O at 2.20 Å, and 2 F atoms have moved 1.0 Å towards it. At a charge of +5, it has 6 F at 1.91 to 2.13 Å and 2 O at 2.08 Å, and 3 F atoms have moved 0.7 to 1.0 Å off their sites.", "At a charge of +5, DD-RSH-CAM leaves a force of 1.6 eV/Å, net of any in the perfect cell, on an atom, so that state might gain up to some tenths of an eV by relaxing. With self-interaction taken out, the study in r²SCAN traps an electron 0.94 eV from the conduction-band bottom, at a charge of +4. Methods can differ by half an eV or more on such a carrier, even on one structure.", "Where Nb has a partly filled d or f shell, its levels are less sure, since its structures and spins come from semilocal functionals, and a hybrid too can misplace such a shell. At a charge of +5 the correction for the cell's size is 1.2 eV. It takes the charge as a point, and hasn't been tested here at so high a charge, so what rests on that state is less sure than usual."], "on_the_method": {"known_error": "This sort of defect wasn't checked systematically, but donors' levels deeper than 0.1 eV were 0.4 eV from measured ones on average, and anion vacancies' 0.2 eV."}}, "run_times": {"this_property": ["Our DFT code, r²SCAN DFPT permittivity and Born charges with their ground state (10 atoms, 72 k-points, further k-points of its own for the field's response): 26 s on 16 vCPUs (AMD EPYC).", "Our DFT code, RPA@r²SCAN dielectric matrix at one q-point with its ground state (10 atoms, 4 k-points, 1,150 empty bands, 150 eV screening cutoff): 10 s on 16 vCPUs (AMD EPYC).", "Our DFT code, DD-RSH-CAM single point (10 atoms, 48 k-points): 18 s on 16 vCPUs (AMD EPYC).", "Our DFT code, r²SCAN single point, 2 runs (10 atoms): 5 s (72 k-points) and 8 s (300 k-points) on 4 vCPUs (AMD EPYC).", "Our DFT code, r²SCAN single point with band energies, 2 runs (10 atoms, 72 k-points): 7 s (bands at 4 k-points) and 9 s (bands at 92 k-points) on 4 vCPUs (AMD EPYC).", "Our DFT code, HSE06 single point (10 atoms, 48 k-points): 16 s on 16 vCPUs (AMD EPYC).", "Our DFT code, r²SCAN single point with band energies (10 atoms, 180 k-points, bands at 4 k-points): 6 s on 4 vCPUs (AMD EPYC).", "Our DFT code, r²SCAN DFPT Γ-point phonons, permittivity and Born charges with their ground state (10 atoms, 72 k-points, further k-points of its own for the field's response): 31 s on 16 vCPUs (AMD EPYC).", "pydefect, finite-size charge corrections, 24 runs: 2 to 11 s each on 4 vCPUs, summing to 75 s.", "Its runs, timed or not, include those on the perfect crystal, and the semilocal search for the defect's structures."]}}